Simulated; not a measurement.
{"formula": "CaCoZn3", "space_group": "Cmcm", "property": "magnetic ground state among collinear orders", "method": {"name": "r²SCAN", "program": "dft", "known_error": "On metals of V to Ni other than oxides and halides in our tests, it told rightly whether a magnet has a net moment or is an antiferromagnet in 82 of 96, made strong magnets' net moments 14% too large on average, and gave moments to 13 of 22 that have no magnetic order. Its competing phases and elements may have used any of our builds. Put on one zero, their energies agreed within 0.13 meV per atom in nine of ten, but about one magnetic run in fifty ended in another state."}, "notes": ["The moments are spins alone, and a site's is that within a sphere whose radius is about 0.4 of its atom's shortest bond.", "r²SCAN puts the magnetic metals Cr, Fe and Co too low in energy beside many of their compounds, so one that has been made can seem unstable, most of all where that element is among its competing phases.", "Plain r²SCAN's moments in the antiferromagnetic metals that we tested were about right where the measured ones are large, but 1 to 2 μB too high where those are about 2 μB or less. Plain r²SCAN also gives moments, small or large, to many metals that have no magnetic order."], "caution": "Some of these results are doubtful; see the notes after them.", "structure": {"cell": {"a": 5.924, "b": 11.663, "c": 4.907}, "sites": [["Ca", "4c", 0, 0.3916, 0.25], ["Co", "4a", 0, 0, 0], ["Zn", "4c", 0, 0.8115, 0.25], ["Zn", "8g", 0.2218, 0.1448, 0.25]], "relaxed_in": "r²SCAN", "starting_structure": "a calculated one from the Alexandria database"}, "values": {"magnetic_order": "antiferromagnetic", "kind_of_order_is_decided_in_this_method": false, "net_moment_μB_per_formula_unit": 0.0, "site_moments_μB": {"Co": [1.6, -1.6]}, "list_of_orders": [{"order": "parallel spins", "energy_meV_per_magnetic_atom": 0}, {"order": "the ground state's order (spins opposed in none of the Co–Co pairs at 2.44 Å, none at 5.82 Å and all at 6.60 Å)", "energy_meV_per_magnetic_atom": 2.8}, {"order": "spins opposed in none of the Co–Co pairs at 2.44 Å, half at 5.82 Å and 1/4 at 6.60 Å", "energy_meV_per_magnetic_atom": 15.6}, {"order": "spins opposed in none of the Co–Co pairs at 2.44 Å, all at 5.82 Å and half at 6.60 Å", "energy_meV_per_magnetic_atom": 33}, {"order": "spins opposed in all of the Co–Co pairs at 2.44 Å, none at 5.82 Å and none at 6.60 Å", "energy_meV_per_magnetic_atom": 208}]}, "ground_state": {"method": "r²SCAN", "program": "dft", "energy_above_hull_meV_per_atom": 82}, "notes_on_the_results": {"notes": ["By their coarse meshes of k-points, the list's energies can be several meV off.", "The magnetic order is undecided, since the lowest states are too close to rank with confidence. One of them has a net moment of 1.2 μB per formula unit, and the values are for another. Spins are parallel out to 6.41 Å, and opposed in all of the Co–Co pairs at 6.54 Å and in all at 6.99 Å. The spins form alternating (010) layers, 5.8 Å apart.", "This is the lowest state found from 11 collinear starts. The list's distances and energies, per Co, are from rougher runs with fewer k-points, on the structure relaxed from parallel spins. With the two compared states relaxed and with the full k-points, this state lies 1.8 meV per Co below parallel spins. The list leaves out further states, from +123 up."]}}